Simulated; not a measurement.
{"formula": "Tl4PdP2S8", "space_group": "P-1", "property": "electric field gradients and quadrupole couplings", "method": {"name": "r²SCAN+rVV10", "program": "dft", "known_error": "In our tests on 74 crystals, 83 quadrupole couplings of various elements lay typically 10% from the measured ones, and within 25% four times in five, though small ones can be far off."}, "notes": ["The gradients are for atoms at rest. Vzz is the tensor's principal value of largest size. A coupling is the size of eQVzz/h, for the isotope's tabulated quadrupole moment Q (Stone, IAEA, INDC(NDS)-0833, 2021). A site's number counts its element's sites in the structure's order.", "Spin–orbit coupling is left out, which can move the gradients at and beside Tl. In our tests it moved some heavy elements' by next to nothing, and Bi's in Bi₂Se₃ by over half.", "We haven't compared a gradient at Tl1 and Tl2 with measurement, so the known error doesn't cover it.", "The remaining notes are on the crystal's structure and ground state.", "The gap in r²SCAN+rVV10 is typically 20 to 30% too narrow, by our tests."], "caution": "Some of these results are doubtful; see the notes after them.", "values": {"sites": {"Tl1": {"Vzz_1e21_V_per_m2": 6.13, "asymmetry": 0.88}, "Tl2": {"Vzz_1e21_V_per_m2": -7.0, "asymmetry": 0.32}, "Pd": {"Vzz_1e21_V_per_m2": null}, "P": {"Vzz_1e21_V_per_m2": 1.87, "asymmetry": 0.47}, "S1": {"Vzz_1e21_V_per_m2": -15.2, "asymmetry": 0.82, "Vzz_axis": "at 89° to its shortest bond (to P)", "isotope": "33S", "quadrupole_coupling_size_MHz": 25.4, "highest_NQR_line_MHz": 14.1}, "S2": {"Vzz_1e21_V_per_m2": 16.5, "asymmetry": 0.18, "Vzz_axis": "towards a neighbouring P", "isotope": "33S", "quadrupole_coupling_size_MHz": 27.7, "highest_NQR_line_MHz": 13.9}, "S3": {"Vzz_1e21_V_per_m2": 16.6, "asymmetry": 0.28, "Vzz_axis": "towards a neighbouring P", "isotope": "33S", "quadrupole_coupling_size_MHz": 27.8, "highest_NQR_line_MHz": 14.1}, "S4": {"Vzz_1e21_V_per_m2": -15.7, "asymmetry": 0.8, "Vzz_axis": "at 88° to its shortest bond (to P)", "isotope": "33S", "quadrupole_coupling_size_MHz": 26.3, "highest_NQR_line_MHz": 14.5}}}, "structure": {"cell": {"a": 6.143, "b": 6.866, "c": 8.979, "alpha": 83.56, "beta": 80.85, "gamma": 85.52}, "sites": [["Tl", "2i", 0.2361, 0.3187, 0.136], ["Tl", "2i", 0.2407, 0.8116, 0.5318], ["Pd", "1a", 0, 0, 0], ["P", "2i", 0.1922, 0.2881, 0.7331], ["S", "2i", 0.1353, 0.774, 0.1863], ["S", "2i", 0.2676, 0.5299, 0.8221], ["S", "2i", 0.2627, 0.321, 0.506], ["S", "2i", 0.3365, 0.0345, 0.8347]], "relaxed_in": "r²SCAN+rVV10", "starting_structure": "a calculated one from the Open Quantum Materials Database"}, "ground_state": {"method": "r²SCAN+rVV10", "program": "dft", "energy_above_hull_meV_per_atom": 0, "magnetic_order": "none"}, "notes_on_the_results": {"notes": ["In 10²¹ V/m², Vzz comes out as −7.48 (asymmetry 0.08) at Pd. That isn't given as a value, since it's what is left of large parts that cancel, on which our codes have disagreed.", "By Löwdin's projections, S2's p orbital along the axis of Vzz holds 1.19 electrons, and the two across it 1.66 each on average; S3's p orbital along the axis of Vzz holds 1.18 electrons, and the two across it 1.67 each on average; S4's p orbital along the axis of Vzz holds 1.76 electrons, and the two across it 1.36 each on average. These counts move charge from anions to cations, so they compare only between sites with like neighbours, and to about 0.03 electron. In our tests such counts followed large changes of a gradient, but not always those of about 10%.", "Where the asymmetry is near 1, Vzz's sign and axis say little.", "The remaining notes are on the crystal's structure and ground state.", "The crystal's relaxation moved far from the starting structure."]}, "run_times": {"this_property": ["r²SCAN+rVV10 single point with electric field gradients (15 atoms, 120 k-points): 14 s on 16 vCPUs (Intel Xeon).", "r²SCAN+rVV10 single point (15 atoms, 120 k-points): 35 s on 16 vCPUs (Intel Xeon).", "Together these used 13 vCPU-minutes."]}}